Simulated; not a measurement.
{"formula": "CuBe2GaTe4", "space_group": "I-42m", "property": "lattice thermal conductivity", "of": {"temperature_K": 300}, "method": {"name": "the phonons' Boltzmann equation with three-phonon, four-phonon and isotope scattering, and wave-like tunnelling between branches, on forces from r²SCAN+rVV10", "program": "The DFT code, phono3py 4.13 and FourPhonon 1.3, with our own scripts for the force constants", "known_error": "In our test of r²SCAN near 300 K on 44 crystals that are bonded in three dimensions, it lay typically 13% above single crystals' measured values and 50% above polycrystals', and one in ten was off by a factor of 2."}, "notes": ["The crystal is taken as perfectly ordered, and any mixing of its elements on one kind of site, as in a solid solution, would usually lower the conductivity, and greatly if their masses differ widely.", "The conductivity is a mean over directions, for the perfect lattice as it is at 0 K, whether or not that survives to this temperature.", "The force constants were fitted to the forces in 140 randomly displaced supercells, with Born charges found by perturbation theory with r²SCAN.", "The strongest bonds set the cubic forces' share, which says little of a loosely held atom.", "The carriers' medians are weighted by the heat that each mode carries, and that of the free path needn't be the product of the other two. These medians follow whichever modes still carry the heat, so more scattering can raise them.", "Branches are counted from the lowest at each wavevector.", "The phonons' mesh has 1,210 wavevectors, and a listed mode's share of the heat is that of all its equivalent wavevectors together. The modes nearest Γ also stand for the longer waves that the mesh misses, so their shares, and those of the lowest frequencies, depend on the mesh.", "The grains' walls are taken to scatter every phonon. The values by axis within one grain have the bulk crystal's tunnelling.", "Wavevectors q are in the reciprocal axes of the conventional cell.", "The values leave out spin–orbit coupling.", "The remaining notes are on the crystal's structure and ground state.", "r²SCAN+rVV10 puts Cu's and Ag's filled d levels too high, so such a compound's gap is typically 0.6 to 1.1 eV too narrow, and can close.", "With spin–orbit coupling a gap in r²SCAN+rVV10 is usually too narrow, so it needn't be nearer the real one than the gap without."], "values": {"conductivity_W_per_m_K": 21, "conductivity_by_axis_W_per_m_K": {"a": 22, "b": 22, "c": 19}, "isotopically_pure_conductivity_W_per_m_K": 23, "conductivity_in_100_nm_grains_W_per_m_K": 8.4, "conductivity_by_axis_within_one_100_nm_grain_W_per_m_K": {"a": 9.4, "b": 9.4, "c": 6.5}, "frequency_below_which_heat_is_carried_in_100_nm_grains_cm-1": {"50%": 65, "90%": 120}, "percent_of_heat_by_the_lowest_three_branches_in_100_nm_grains": 53, "lattice_thermal_diffusivity_mm2_per_s": 14, "isochoric_heat_capacity_MJ_per_m3_K": 1.52, "heat_carriers": {"median_free_path_nm": 160, "median_speed_km_per_s": 2.1, "median_lifetime_ps": 69, "percent_of_heat_capacity_that_carries_half_the_heat": 1.7}, "frequency_below_which_heat_is_carried_cm-1": {"50%": 48, "90%": 92}, "percent_of_heat_by_frequency_cm-1": {"0 to 20": 11, "20 to 40": 30, "40 to 60": 27, "60 to 80": 14, "80 to 100": 9, "100 to 120": 3, "over 120": 5}, "percent_of_heat_by_branch": {"1": 32, "2": 22, "3": 21, "4": 2, "5": 4, "6": 3, "7 to 24": 15}, "modes_that_carry_the_most_heat": [{"branch": 1, "at": "q = (1/11, 0, 1/5)", "equivalent_wavevectors": 8, "frequency_cm-1": 16, "speed_km_per_s": 2.0, "lifetime_ps": 990, "percent_of_heat": 4.1}, {"branch": 3, "at": "q = (1/11, 0, 0)", "equivalent_wavevectors": 4, "frequency_cm-1": 21, "speed_km_per_s": 4.0, "lifetime_ps": 450, "percent_of_heat": 4.1}, {"branch": 3, "at": "q = (0, 0, 1/5)", "equivalent_wavevectors": 2, "frequency_cm-1": 23, "speed_km_per_s": 4.0, "lifetime_ps": 440, "percent_of_heat": 2.3}, {"branch": 3, "at": "q = (1/11, 0, 1/5)", "equivalent_wavevectors": 8, "frequency_cm-1": 34, "speed_km_per_s": 4.2, "lifetime_ps": 100, "percent_of_heat": 1.9}, {"branch": 1, "at": "q = (1/11, 1/11, 1/5)", "equivalent_wavevectors": 8, "frequency_cm-1": 21, "speed_km_per_s": 2.1, "lifetime_ps": 430, "percent_of_heat": 1.7}, {"branch": 1, "at": "q = (1/11, 1/11, 0)", "equivalent_wavevectors": 4, "frequency_cm-1": 15, "speed_km_per_s": 2.0, "lifetime_ps": 890, "percent_of_heat": 1.7}, {"branch": 2, "at": "q = (1/11, 0, 0)", "equivalent_wavevectors": 4, "frequency_cm-1": 14, "speed_km_per_s": 2.7, "lifetime_ps": 400, "percent_of_heat": 1.7}, {"branch": 1, "at": "q = (1/11, 0, 0)", "equivalent_wavevectors": 4, "frequency_cm-1": 14, "speed_km_per_s": 2.7, "lifetime_ps": 380, "percent_of_heat": 1.6}], "heat_capacity_weighted_anharmonic_linewidth_percent_of_frequency": 0.67, "cubic_forces_at_classical_thermal_displacements_percent_of_harmonic": 18, "four_phonon_percent_of_heat_carrying_phonons_scattering": 11, "tunnelling_percent_of_conductivity": 0}, "structure": {"cell": {"a": 5.818, "c": 11.63}, "sites": [["Cu", "2a", 0, 0, 0], ["Be", "4d", 0, 0.5, 0.25], ["Ga", "2b", 0, 0, 0.5], ["Te", "8i", 0.2443, 0.2443, 0.1332]], "relaxed_in": "r²SCAN+rVV10", "starting_structure": "a calculated one, made by putting other elements into a structure from the Materials Project or the Crystallography Open Database and relaxing it with the learned potential PET-OMat"}, "ground_state": {"method": "r²SCAN+rVV10", "program": "dft", "energy_above_hull_meV_per_atom": 18, "magnetic_order": "none"}, "notes_on_the_results": {"notes": ["The conductivity would be 15% higher without four-phonon scattering, and 2% lower in the relaxation-time approximation.", "Our own correction for the longest sound waves, which phono3py's mesh samples poorly, gives 10% of the conductivity.", "By the fitted force constants, the lowest optical mode at Γ is 77 cm⁻¹, moving the atoms mostly perpendicular to c, with 76% of its kinetic energy on Te and 16% on Cu; and the lowest mode of the waves that double the cell, at q = (1/2, 1/2, 0), is 51 cm⁻¹, moving the atoms mostly perpendicular to c, with 61% of its kinetic energy on Te, 21% on Cu and 18% on Ga.", "A separate calculation of its harmonic spectrum, by frozen waves, found no imaginary mode at its own wavevectors."]}, "run_times": {"this_property": ["Drawing of randomly displaced supercells: 2 s on 4 vCPUs (AMD EPYC).", "r²SCAN+rVV10 single point, 116 runs: from 8 s (40 atoms, 6 k-points) to 26 s (40 atoms, 12 k-points) on 16 vCPUs (AMD EPYC), summing to 26 min.", "r²SCAN+rVV10 single point, 28 runs (24 atoms): from 18 s to 27 s (both of those: 12 k-points) on 4 vCPUs (AMD EPYC), summing to 10 min.", "r²SCAN DFPT permittivity and Born charges with their ground state (8 atoms, 75 k-points, 7×7×7 k-mesh for the density and further k-points of its own for the field's response): 2.4 min on 4 vCPUs (AMD EPYC).", "phono3py and FourPhonon, phonon Boltzmann transport with three-phonon scattering and randomly sampled four-phonon processes, after a fit of force constants to given forces (8 atoms, 1,210 three-phonon q-points): 7.0 min on 16 vCPUs (AMD EPYC).", "Together these used 9.7 vCPU-hours."]}}